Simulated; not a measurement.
{"film": "amorphous In–Ga oxide (In:Ga = 3:1)", "defect": "two H in an oxygen vacancy", "method": "Plane-wave PAW DFT in VASP 6.6.1, with the potentials In_d, Ga_d_GW, Zn, O and H, at 450 eV, in a periodic amorphous cell of about 72 metal atoms, made self-consistent at the one k-point (¼, ¼, ¼). Each run begins with a rough one in PBEsol, which in a charged cell gives a BRMIX warning, as it starts from neutral atoms. Every run is a single point at a structure that r²SCAN relaxed in our DFT code, in a cell that a learned potential had quenched. A defect's structure is a minimum from a search about one site. It needn't be the lowest there, nor its charge the stable one. The cell has one defect for about 100 O, and a uniform background cancels any charge. Its O are matched to the perfect film's by the least movement, which also names any vacant site, and a distance from the defect is from the nearest of that site and its H. r²SCAN and LAK are meta-GGAs, and HSE06 is a screened hybrid. A shift is a core electron's binding energy, as XPS sees it, less its element's mean in the perfect cell. An initial-state shift has no hole, and is that of the depth of r²SCAN's 1s level, for the metals too. A shift with the hole comes from the cost in total energy of taking an electron from one atom's O 1s, In 3d, Ga 2p or Zn 2p shell and out of the cell, while the valence electrons relax, without spin, and the atoms and the other core electrons are held. That cost less the 1s level's depth is set against its mean over eight O, or two atoms of that metal, drawn at random from the perfect cell, and the difference is added to the initial-state shift. A defect's cell is aligned with the perfect one on the levels of the half of the atoms that lie furthest from the defect. The atoms described are any hydroxyl's O, the nearest metal to any H on metal and, where electrons are trapped, the nearby metal or pair of metals whose spheres gain most s electrons in r²SCAN. Beside an H, those must also match the metals that hold the electrons in our DFT code. If that leaves no O or no metal, the most changed one is added, which is that within 4 Å whose 1s level the defect moves most, up or down. In, Ga and Zn count as bonded to O within 2.65, 2.35 and 2.5 Å, and to H within 2.45, 2.2 and 2.25, and H to O within 1.3.", "film's_making": "The film is modelled by 8 cubic, periodic and stoichiometric cells of 180 atoms, with no surface and no hydrogen of their own. A learned potential cooled each from a melt, at 10 K/ps from 1,900 to 700 K, at no pressure. r²SCAN relaxed the cells to zero pressure, though a cube keeps a shear stress of about 1 GPa, and aged them: it put a vacancy (neutral, and +2) or a proton at each O, or a hydride beside each metal atom, relaxed, undid that and relaxed again, and kept any form that was over 0.04 eV lower with no O–O or metal–metal bond. A wider search can still find lower ones. A sputtered or ALD film isn't made so, and its structure may differ.", "known_errors": "An initial-state shift can have the wrong sign beside a defect: in our first 450 or so defects, r²SCAN's hole added 0.4 to 1.0 eV at a hydroxyl, and took 0.3 to 1.0 eV from a metal with trapped electrons, 0.2 ± 0.1 from a hydride's metal and 0.1 ± 0.2 from an O beside a vacancy. Beside a charged defect that was alone, with no free carriers, the shifts would be roughly 0.2 eV higher for each positive charge and lower for each negative one, which can be 100% of them, and that isn't added. The few drawn atoms leave the zero of the shifts with a hole unsure by about 0.04 eV, or 8% of a shift of 0.5 eV. In five defects' cells, a cutoff of 600 eV or four k-points moved r²SCAN's shifts by at most 0.01 eV, or 2% of their mean size. Between gases, such shifts were within about 5% of those of PySCF with all electrons, though each metal had only two or three gases. No larger cell was tried, and no second code has repeated a film.", "lab_check": "Against hydroxyls' measured O 1s shifts in eight crystalline hydroxides and oxyhydroxides, r²SCAN's were 14% (0.16 eV) off on average, mostly too small, which passes our bar of 25%. LAK's and HSE06's were 12% off. In amorphous InGaZnO₄, ZnGa₂O₄ and ZnAl₂O₄, seven separations of O 1s from a metal's line, less the same in that metal's own oxide, were 92% (0.23 eV) off in r²SCAN, which misses that bar, though the sources themselves scatter by 0.1 to 0.3 eV. The shifts of metal–metal bonds in GaSe and InSe had the right sign and were 33% too small, but are too few for a test. No shift at a vacancy or a hydride was checked.", "series": "XPS shifts: pairs of H in oxygen vacancies in amorphous In–Ga oxide (In:Ga = 3:1)", "cell": {"name": "cell 6, site 172", "atoms_with_no_defect": "In54 Ga18 O108", "side_Å": 13.28, "film's_density_g/cm³": 6.51}, "charge": "0", "hydrogen_is": "two H on metals", "metals_about_the_vacant_site_in_the_perfect_film": "In3Ga", "atoms_within_4_Å_of_the_defect_or_described_below,_by_their_numbers_in_this_cell,_xyz_in_Å": "the vacant site: 0.37 0.13 -0.13; H 179: 0.00 0.00 0.00; H 180: 1.97 -0.76 -0.60; In 13: 3.44 -0.93 0.49; In 11: 0.50 -1.33 -1.59; In 26: -1.24 -0.73 1.19; Ga 63: -0.61 1.71 -1.24; O 113: 1.98 -0.72 -3.01; O 73: -2.15 1.16 -0.12; In 17: 1.29 1.49 1.68; O 90: 1.98 -0.45 1.91; O 118: -0.54 0.35 -2.51; O 111: 2.93 -3.00 0.44; O 99: -0.56 -2.61 -0.03; O 87: -0.61 1.01 2.40; O 91: -0.09 2.77 0.28; O 103: 4.49 0.20 -1.10; O 105: 2.57 2.26 0.35; O 153: 1.28 -3.40 -2.14; O 164: 0.98 2.51 -2.18; In 24: 1.14 -3.90 0.05; In 48: 3.99 0.17 -3.16; O 82: -0.50 -1.88 2.82; O 93: -3.19 -1.38 -0.41; In 42: -1.84 2.68 1.47; In 21: 2.61 -2.68 -3.65; Ga 69: -3.51 0.31 -1.05; O 144: -1.17 -2.20 -2.73; O 146: 5.42 -1.97 0.38; In 22: 0.99 1.01 -3.95; In 41: 4.30 2.38 -0.66; O 163: -3.07 -0.82 2.31; O 174: 4.91 0.04 1.95", "atoms": [{"line": "O 1s of atom 118", "is": "the most changed O within 4 Å", "neighbours_(and_how_many_O_each_metal_has)": "Ga at 1.87 Å (5 O), In at 2.17 Å (5 O), In at 2.21 Å (6 O), In at 2.30 Å (5 O)", "from_the_defect_Å": 2.55, "in_the_perfect_film": "Ga at 1.92 Å (6 O), In at 2.13 Å (6 O), In at 2.20 Å (6 O), In at 2.23 Å (5 O)", "moved_from_there_Å": 0.15, "initial-state_shift_in_r²SCAN_eV": -0.21, "of_which_the_change_from_the_perfect_film_eV": 0.38, "shift_with_the_hole_eV": {"r²SCAN": -0.13, "LAK": -0.17, "HSE06": -0.14}}, {"line": "In 3d of atom 26", "is": "the nearest metal to an H on metal", "neighbours": "O at 2.12, 2.15, 2.21, 2.34, 2.48 and 2.61 Å; H at 1.87 Å; nearest metal In at 3.28 Å", "from_the_defect_Å": 1.87, "in_the_perfect_film": "O at 2.12, 2.19, 2.19, 2.20, 2.32 and 2.36 Å; nearest metal In at 3.28 Å", "moved_from_there_Å": 0.05, "initial-state_shift_in_r²SCAN_eV": 0.16, "of_which_the_change_from_the_perfect_film_eV": 0.2, "shift_with_the_hole_eV": {"r²SCAN": -0.02, "LAK": 0.01, "HSE06": -0.05}}, {"line": "In 3d of atom 13", "is": "the nearest metal to an H on metal", "neighbours": "O at 2.09, 2.14, 2.21, 2.24 and 2.28 Å; H at 1.84 Å; nearest metal Ga at 3.09 Å", "from_the_defect_Å": 1.84, "in_the_perfect_film": "O at 2.02, 2.07, 2.11, 2.20 and 2.24 Å; nearest metal Ga at 3.06 Å", "moved_from_there_Å": 0.15, "initial-state_shift_in_r²SCAN_eV": -0.19, "of_which_the_change_from_the_perfect_film_eV": -0.16, "shift_with_the_hole_eV": {"r²SCAN": -0.34, "LAK": -0.36, "HSE06": -0.35}}], "other_atoms_within_4_Å": {"columns": "the atom (and its neighbours), its distance from the defect in Å, its initial-state shift in r²SCAN, and the change in that from the perfect film, in eV", "rows": ["In 11 (5 O and 2 H, was 6 O) 1.86 -0.02 0.27", "Ga 63 (5 O, was 6 O) 2.16 -0.09 0.43", "O 113 (In4) 2.40 -0.55 -0.21", "O 73 (In2Ga2) 2.44 -0.01 0.07", "In 17 (5 O, was 6 O) 2.45 -0.46 0.34", "O 90 (In3) 2.53 -0.51 -0.06", "O 111 (In3) 2.65 -0.51 -0.19", "O 99 (In4) 2.67 0.24 0.11", "O 87 (In4) 2.67 -0.15 0.15", "O 91 (In3Ga) 2.71 0.12 0.33", "O 103 (In4) 2.74 0.11 -0.25", "O 105 (In3) 3.10 -0.62 0.12", "O 153 (In4) 3.13 -0.26 0.03", "O 164 (In2Ga2) 3.20 -0.29 0.10", "In 24 (5 O, was 6 O) 3.32 0.10 0.05", "In 48 (6 O) 3.39 -0.41 0.00", "O 82 (In3) 3.43 -0.57 0.06", "O 93 (In3Ga, was In2Ga) 3.50 0.22 0.13", "In 42 (6 O) 3.57 0.10 0.07", "In 21 (5 O) 3.66 -0.36 -0.04", "Ga 69 (4 O) 3.68 0.10 0.16", "O 144 (In4) 3.70 0.16 0.25", "O 146 (In3Ga) 3.78 -0.15 -0.04", "In 22 (6 O) 3.91 -0.09 0.08", "In 41 (5 O) 3.91 -0.40 -0.01", "O 163 (In3Ga) 3.93 -0.10 0.11", "O 174 (InGa2) 3.98 -0.21 -0.06"]}, "initial-state_shifts_in_r²SCAN_of_the_cell's_107_O": {"mean_change_from_the_perfect_film_of_the_18_within_4_Å_eV": 0.06, "greatest_eV": {"here": 0.87, "at_the_same_sites_in_the_perfect_film": 0.85}, "number_over_+0.8_eV": {"here": 2, "at_the_same_sites_in_the_perfect_film": 3}}, "mean_seconds_for_one_hole_on_16_vCPUs,_with_the_last_two_starting_from_r²SCAN's_orbitals": {"the start in PBEsol": 264, "r²SCAN": 425, "LAK": 652, "HSE06": 2600}, "run_times": ["r²SCAN ground state, with core levels and field gradients, in VASP, 2 runs (180 to 181 atoms): 417 to 853 s each on 16 vCPUs (AMD EPYC).", "single points with a core hole in r²SCAN, then LAK, then HSE06, in VASP, 3 runs (181 atoms): 3,538 to 4,311 s each on 16 vCPUs (AMD EPYC).", "LAK ground state, with core levels and field gradients, in VASP (181 atoms): 803 s on 16 vCPUs (Intel Xeon).", "HSE06 ground state, with core levels and field gradients, in VASP (181 atoms): 2,510 s on 16 vCPUs (AMD EPYC)."]}